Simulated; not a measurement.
{"formula": "YAg2ScO4", "space_group": "P-3m1", "property": "Seebeck coefficient against doping and temperature", "of": {"carriers": "electrons"}, "method": {"name": "Boltzmann equation at a constant relaxation time, on r²SCAN's bands with spin–orbit coupling", "program": "The DFT code and BoltzTraP2 26.3.1", "known_error": "In our only tests with gaps over 1 eV in r²SCAN, on three oxides and TiCoSb, whose gaps reach 2.2 eV, it fell short of all 14 measured coefficients, typically by a third. Our checks add no k-points between the lines that a note describes, so a value can occasionally be off by several times what they show, above all where many bands cross near an edge, as in a supercell."}, "notes": ["Each mass is that of one parabolic band with as many electrons and the same conductivity or Seebeck coefficient.", "The values without an axis are for grains of all orientations side by side.", "While one sign of carrier conducts, the coefficient depends on how the relaxation time changes with energy, and not on its length. The second set of values has scattering in proportion to the density of states, which in doped crystals missed measurements by more, nearly always falling short, and sometimes had the wrong sign.", "Doping only moves the Fermi level in the static crystal's bands, which is crude at 10²¹ per cm³. Phonon drag and polarons are left out, and whether the crystal can be so doped or so heated isn't calculated.", "The remaining notes are on the crystal's structure and ground state.", "r²SCAN puts Cu's and Ag's filled d levels too high, so such a compound's gap is typically 0.8 to 1.5 eV too narrow, and can close."], "caution": "Some of these results are doubtful; see the notes after them.", "values": {"net_doping_per_cm3": [1e+18, 1e+19, 1e+20, 1e+21], "seebeck_coefficient_microvolt_per_K": {"300 K": [-450, -256, -96, -29], "600 K": [-544, -347, -165, -57], "900 K": [-602, -405, -217, -88]}, "seebeck_coefficient_with_scattering_by_density_of_states_microvolt_per_K": {"300 K": [-402, -210, -61, null], "600 K": [-489, -293, -116, -4], "900 K": [-541, -344, -156, -12]}, "seebeck_coefficient_by_axis_microvolt_per_K": {"a": {"300 K": [-449, -256, -95, -26], "600 K": [-542, -345, -163, -58], "900 K": [-602, -405, -217, -98]}, "c": {"300 K": [-450, -256, -97, -31], "600 K": [-544, -348, -166, -56], "900 K": [-602, -405, -216, -83]}}, "conductivity_over_relaxation_time_1e18_per_ohm_m_s": {"300 K": [0.045, 0.44, 4.2, 30], "600 K": [0.042, 0.41, 4.0, 29], "900 K": [0.038, 0.38, 3.7, 26]}, "conductivity_over_relaxation_time_by_axis_1e18_per_ohm_m_s": {"a": {"300 K": [0.026, 0.25, 2.4, 17], "600 K": [0.024, 0.24, 2.2, 17], "900 K": [0.022, 0.22, 2.1, 15]}, "c": {"300 K": [0.083, 0.82, 7.7, 57], "600 K": [0.077, 0.77, 7.4, 54], "900 K": [0.071, 0.71, 6.8, 49]}}, "fermi_level_above_the_conduction_band_bottom_eV": {"300 K": [-0.07, -0.01, 0.1, 0.41], "600 K": [-0.2, -0.08, 0.07, 0.39], "900 K": [-0.35, -0.17, 0.03, 0.35]}, "conductivity_mass_in_electron_masses": {"300 K": [0.63, 0.64, 0.68, 0.93], "600 K": [0.68, 0.68, 0.71, 0.97], "900 K": [0.74, 0.74, 0.77, 1.1]}, "seebeck_mass_in_electron_masses": {"300 K": [0.71, 0.71, 0.74, 0.96], "600 K": [0.74, 0.74, 0.76, 0.96], "900 K": [0.78, 0.78, 0.79, 1.0]}, "highest_power_factor_over_relaxation_time_1e10_W_per_m_K2_s": {"300 K": 4.0, "600 K": 11, "900 K": 21}, "doping_at_that_power_factor_per_cm3": {"300 K": 5e+19, "600 K": 2e+20, "900 K": 1e+21}, "seebeck_coefficient_at_that_power_factor_microvolt_per_K": {"300 K": -134, "600 K": -136, "900 K": -88}, "with_a_coefficient_of_at_least_100_microvolt_per_K": {"highest_power_factor_over_relaxation_time_1e10_W_per_m_K2_s": {"900 K": 20}, "doping_at_that_power_factor_per_cm3": {"900 K": 7e+20}, "seebeck_coefficient_at_that_power_factor_microvolt_per_K": {"900 K": -101}}, "gap_of_these_bands_eV": 2.7}, "structure": {"cell": {"a": 3.357, "c": 12.421}, "sites": [["Ag", "2d", "1/3", "2/3", 0.2561], ["Y", "1a", 0, 0, 0], ["Sc", "1b", 0, 0, 0.5], ["O", "2d", "1/3", "2/3", 0.0898], ["O", "2d", "1/3", "2/3", 0.4225]], "relaxed_in": "r²SCAN", "starting_structure": "a calculated one from the Open Quantum Materials Database"}, "ground_state": {"method": "r²SCAN", "program": "dft", "energy_above_hull_meV_per_atom": 41, "magnetic_order": "none"}, "notes_on_the_results": {"notes": ["The bands have a gap of 2.70 eV, against a gap of 2.72 eV without spin–orbit coupling.", "The sums count the calculated bands' states within 1.2 eV of the band edges, with BoltzTraP2's limit on the Fermi function's argument (fd._FD_XMAX) set to 60. For the second set, our script finds the mean squared velocity at each energy in bins of 0.005 meV, on up to eight randomly shifted k-meshes.", "BoltzTraP2 interpolated the bands from 449 k-points that symmetry leaves distinct, and misses further points near the edges by about 1 meV. The crystal's lattice planes lie up to 12.4 Å apart, so each k-point near a band edge was put on a line of 12 across the zone, at right angles to those planes. As a check, the sums were repeated with lines of half as many, and with a Fourier series that is smoother from one line to the next, each time with other random shifts. That changes the given tables of Seebeck coefficients and conductivities by 5% or less, with a coefficient's size taken as at least 86 μV/K and at most 500. Any that it changes by over 5%, or doesn't give, is null, as is an axis's coefficient wherever its conductivity is. So is any mass or power factor that rests on one, or itself changes by over 10%, or whose best doping isn't settled.", "The highest power factor is sought among the dopings of 10¹⁷ to 10²¹ per cm³ that give the coefficient the carriers' own sign, and leave the Fermi level within 0.5 eV of the gap. At 900 K it is still rising at one of those limits. At 900 K its coefficient is under 100 μV/K in size, so the carriers' own conduction of heat would leave a poor thermoelectric."]}, "run_times": {"this_property": ["r²SCAN+SOC single point with band energies, 3 runs (8 atoms, 98 k-points): from 7 s (bands at 42 k-points) to 24 s (bands at 154 k-points) on 16 vCPUs (Intel Xeon), summing to 41 s.", "r²SCAN+SOC single point with band energies, 2 runs (8 atoms, 98 k-points): 30 s (bands at 136 k-points) and 32 s (bands at 137 k-points) on 4 vCPUs (Intel Xeon).", "BoltzTraP2, band interpolation and Boltzmann transport, 3 runs (8 atoms, 6 bands): from 15 s (449 irreducible k-points) to 17 s (275 irreducible k-points) on 4 vCPUs (AMD EPYC), summing to 47 s.", "Together these used 18 vCPU-minutes."]}}